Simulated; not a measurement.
{"formula": "GaAl7O12", "space_group": "R-3", "property": "electric field gradients and quadrupole couplings", "method": {"name": "r²SCAN", "program": "dft", "known_error": "In our tests on 74 crystals, 83 quadrupole couplings of various elements lay typically 10% from the measured ones, and within 25% four times in five, though small ones can be far off."}, "notes": ["The gradients are for atoms at rest. Vzz is the tensor's principal value of largest size. A coupling is the size of eQVzz/h, for the isotope's tabulated quadrupole moment Q (Stone, IAEA, INDC(NDS)-0833, 2021). A site's number counts its element's sites in the structure's order.", "The remaining notes are on the crystal's structure and ground state.", "The gap in r²SCAN is typically 20 to 30% too narrow, by our tests."], "structure": {"cell": {"a": 9.575, "c": 13.056}, "sites": [["Ga", "6c", 0, 0, 0.1435], ["Al", "6c", 0, 0, 0.3511], ["Al", "18f", 0.0017, 0.5011, 0.1475], ["Al", "18f", 0.0024, 0.5004, 0.3514], ["O", "18f", 0.0005, 0.347, 0.7513], ["O", "18f", 0.0025, 0.1565, 0.2523], ["O", "18f", 0.0138, 0.179, 0.5833], ["O", "18f", 0.0139, 0.8276, 0.0815]], "relaxed_in": "r²SCAN", "starting_structure": "an ordered model of a disordered alloy, made by putting other elements into a structure from the Materials Project or the Crystallography Open Database and relaxing it with the learned potential PET-OMat"}, "values": {"sites": {"Ga": {"Vzz_1e21_V_per_m2": 2.49, "asymmetry": 0.0, "isotope": "69Ga", "quadrupole_coupling_size_MHz": 10.3, "highest_NQR_line_MHz": 5.15}, "Al1": {"Vzz_1e21_V_per_m2": 0.56, "asymmetry": 0.0, "Vzz_axis": "along c", "isotope": "27Al", "quadrupole_coupling_size_MHz": 2.0, "highest_NQR_line_MHz": 0.6}, "Al2": {"Vzz_1e21_V_per_m2": 0.6, "asymmetry": 0.4, "Vzz_axis": "at 55° to its shortest bond (to O)", "isotope": "27Al", "quadrupole_coupling_size_MHz": 2.11, "highest_NQR_line_MHz": 0.616}, "Al3": {"Vzz_1e21_V_per_m2": 0.66, "asymmetry": 0.61, "Vzz_axis": "at 77° to its shortest bond (to O)", "isotope": "27Al", "quadrupole_coupling_size_MHz": 2.33, "highest_NQR_line_MHz": 0.656}, "O1": {"Vzz_1e21_V_per_m2": -3.9, "asymmetry": 0.45, "isotope": "17O", "quadrupole_coupling_size_MHz": 2.41, "highest_NQR_line_MHz": 0.699}, "O2": {"Vzz_1e21_V_per_m2": -3.84, "asymmetry": 0.56, "isotope": "17O", "quadrupole_coupling_size_MHz": 2.38, "highest_NQR_line_MHz": 0.676}, "O3": {"Vzz_1e21_V_per_m2": -3.82, "asymmetry": 0.55, "isotope": "17O", "quadrupole_coupling_size_MHz": 2.36, "highest_NQR_line_MHz": 0.673}, "O4": {"Vzz_1e21_V_per_m2": -4.59, "asymmetry": 0.76, "isotope": "17O", "quadrupole_coupling_size_MHz": 2.84, "highest_NQR_line_MHz": 0.782}}}, "ground_state": {"method": "r²SCAN", "program": "dft", "energy_above_hull_meV_per_atom": 8, "magnetic_order": "none"}, "notes_on_the_results": {"notes": ["By Löwdin's projections, Al1's p orbital along the axis of Vzz holds 0.41 electrons, and the two across it 0.41 each on average; Al2's p orbital along the axis of Vzz holds 0.40 electrons, and the two across it 0.41 each on average; Al3's p orbital along the axis of Vzz holds 0.40 electrons, and the two across it 0.41 each on average. These counts move charge from anions to cations, so they compare only between sites with like neighbours, and to about 0.03 electron. In our tests an imbalance of under 0.2 electron followed the gradient poorly."]}, "run_times": {"this_property": ["r²SCAN single point with electric field gradients (40 atoms, 112 k-points): 8 s on 16 vCPUs (AMD EPYC).", "r²SCAN single point (40 atoms, 112 k-points): 12 s on 16 vCPUs (AMD EPYC).", "Together these used 5.3 vCPU-minutes."]}}